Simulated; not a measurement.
{"formula": "NiCo2O4", "space_group": "Imma", "property": "altermagnetism and spin splitting", "method": {"name": "r²SCAN+U (U = 2.4 eV on Ni and 2.3 eV on Co)", "program": "dft", "known_error": "Its classing of a given order agreed with a second analysis for all 137 antiferromagnets in our tests, so it is as sure as the calculated order and structure."}, "notes": ["In the calculated order, spins are opposed in half of the Ni–Ni pairs at 3.33 Å and in all at 3.66 Å. The real crystal's pattern can be another.", "The remaining notes are on the crystal's structure and ground state.", "In our tests on oxides of divalent Mn or Ni, the gap in r²SCAN with a U was mostly too narrow, by up to 1.8 eV.", "r²SCAN+U can choose the wrong magnetic order, or give one to a crystal that really has none."], "values": {"is_altermagnet": false, "largest_spin_moment_within_a_sphere_μB": 1.63}, "structure": {"cell": {"a": 5.682, "b": 5.911, "c": 7.805}, "sites": [["Ni", "4e", 0, 0.25, 0.6383], ["Co", "4a", 0, 0, 0], ["Co", "4c", 0.25, 0.25, 0.25], ["O", "8h", 0, 0.0377, 0.2427], ["O", "8i", 0.2207, 0.25, 0.0058]], "relaxed_in": "r²SCAN+U (U = 2.4 eV on Ni and 2.3 eV on Co)", "starting_structure": "a calculated one from the Materials Project"}, "ground_state": {"method": "r²SCAN+U", "program": "dft", "energy_above_hull_meV_per_atom": 20, "magnetic_order": "antiferromagnetic"}, "notes_on_the_results": {"notes": ["It isn't an altermagnet, since a translation takes one spin's atoms to the other's, which makes the two spins' bands the same at every k-point. None of the orders that were searched is one.", "The remaining notes are on the crystal's structure and ground state.", "The crystal's relaxation began in space group P-1 with 14 atoms in the primitive cell, and ended within 0.03 Å of the higher symmetry of space group Imma."]}}